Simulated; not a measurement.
{"formula": "Ti6CN2", "space_group": "P4_2/mnm", "property": "electron–phonon coupling and superconductivity", "method": {"name": "Harmonic phonons and their coupling to the electrons by linear response in r²SCAN, without spin–orbit coupling, and then the isotropic Eliashberg equations, with an assumed μ* of 0.13, the conventional value (arXiv:cond-mat/9604124), which we take at the phonons' root mean square energy", "program": "dft", "known_error": "In our tests on 39 superconductors it gave 0.3 to 5.5 times the measured transition temperature, and typically 1.3 times, on 20 its λ was typically 1.5 times the value inferred from experiment, and a few metals that hardly superconduct, or don't, got transitions of up to 12 K."}, "notes": ["The mesh of phonons stands for a supercell 14 Å wide. The electrons' smearing of 0.4 eV, with which the phonons were calculated, can hide a weak charge-density wave. For the sums over the Fermi surface, the phonons and their coupling were interpolated onto a much denser mesh.", "The anisotropic transition temperature is from equations that let the gap vary over the Fermi surface, and follow the density of states away from the Fermi level.", "A transition temperature of zero means that none was found down to 0.1 K."], "values": {"electron_phonon_coupling_lambda": 0.32, "lambda_by_the_element_that_moves": {"Ti": 0.26, "C": 0.02, "N": 0.04}, "three_lowest_branches_share_of_lambda_percent": 7, "most_strongly_coupled_share_of_the_zone_that_gives_half_of_lambda_percent": 45, "superconducting_temperature_K": 0.0, "superconducting_temperature_at_other_mu_star_K": {"0.10": 0.35, "0.16": 0}, "superconducting_temperature_anisotropic_K": 0.12, "sommerfeld_coefficient_with_phonon_enhancement_mJ_per_K2_per_mol_of_formula_units": 14, "states_of_both_spins_at_fermi_level_per_eV_per_atom": 0.49, "plasma_energy_eV": 3.4, "root_mean_square_fermi_speed_1e6_m_per_s": 0.33, "coupling_weighted_logarithmic_mean_phonon_energy_meV": 33, "coupling_weighted_root_mean_square_phonon_energy_meV": 41, "lambda_times_mean_square_phonon_energy_meV2": 540, "phonon_energy_below_which_half_of_lambda_lies_meV": 31, "highest_phonon_energy_meV": 86}, "structure": {"cell": {"a": 4.958, "c": 9.179}, "sites": [["Ti", "4f", 0.2983, 0.2983, 0], ["Ti", "8j", 0.2972, 0.2972, 0.3302], ["C", "2a", 0, 0, 0], ["N", "4e", 0, 0, 0.3344]], "relaxed_in": "r²SCAN", "starting_structure": "a calculated one from the Alexandria database"}, "ground_state": {"method": "r²SCAN", "program": "dft", "energy_above_hull_meV_per_atom": 0, "magnetic_order": "none"}, "notes_on_the_results": {"notes": ["With an eighth of the points on the mesh for the Fermi surface, λ comes out 7% lower. That is usually mostly the coarser mesh's own error, and no error bar. The density of states on the mesh for the Fermi surface is 4% below the converged one, so λ is probably about as much too low. The figure that is given for the states at the Fermi level is the converged one, and not the mesh's. The phonons' own mesh wasn't refined. At q = (0, 0, 0.5), q = (0.5, 0, 0.5) and q = (0.5, 0.5, 0.5) in the reciprocal axes of the cell that is given, where a distortion would double the primitive cell, the phonons are merely interpolated, so an instability there could be missed."]}, "run_times": {"this_property": ["r²SCAN single point, 2 runs (18 atoms): 6 s (75 k-points) and 12 s (384 k-points) on 4 vCPUs.", "r²SCAN relaxation (18 atoms, 192 k-points, 2 steps): 26 s on 4 vCPUs (Intel Xeon Platinum 8375C).", "r²SCAN DFPT electron–phonon coupling with its ground state, Boltzmann resistivity and Eliashberg equations (18 atoms, 64 k-points, 8-point q-mesh, 1,728-point fine k- and q-mesh): 61 min on 60 vCPUs (AMD EPYC).", "Together these used 61 vCPU-hours."]}}